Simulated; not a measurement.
{"property": "energy of a planar fault", "host": "AlN", "host_structure": "wurtzite", "fault": "I1 stacking fault on (0 0 0 1)", "condition": "10×10²⁰ free holes per cm³", "series": ["The I1 stacking fault on (0 0 0 1) in wurtzite AlN, by free carriers"], "definition": "The energy is the excess over the perfect crystal, for each unit of the fault's area. The carriers have a uniform background of opposite charge in place of dopants, in the neutral crystal's lattice. The smearing weakens their binding, and a deep level can draw only on the carriers of this short cell.", "method": "r²SCAN, with plane waves and PAW, in a periodic cell of 38 atoms with no vacuum, and one fault in its 47 Å. The stacking defines the structure, so none was searched for. The atoms and the cell relaxed along the normal, keeping the threefold symmetry. The plane waves faded out smoothly about a cutoff of 510 eV, with Gaussian smearing of 0.1 eV, and energies are taken to zero width. It was relaxed on 16×16×1 (generalised) k-points, and its energy is on 33×33×3 (generalised). The DFT code's search for lower electronic states ran on each final structure, and included magnetic ones. HSE06, PBEsol and LDA repeated it as single points on r²SCAN's structures, at 480, 480 and 480 eV. The structures were scaled by 1.002 for PBEsol and 0.994 for LDA, which brings the pure host to that functional's own volume. HSE06 took the coarser mesh, and its energies add r²SCAN's change from that to the finer one. There is no spin–orbit coupling, and no vibration or temperature. Neighbours are listed out to 2.30 Å, or to 1.22 times the nearest one's distance if that is more.", "known_errors": "Against measured intrinsic, I2 and single Shockley faults in 20 semiconductors, the median error was 10% (6 mJ/m²) in r²SCAN, 11% in HSE06, 18% in PBEsol and 29% in LDA. r²SCAN missed by a factor of 1.7 to 4.6 in ZnO, where it was low, and in GaN, InN, BeO, ZnS and ZnSe, where it was high. Other stackings' energies weren't checked. Cells half as long again moved 14 faults' energies by 1.2 mJ/m² (0.5%) on average, and at most by 9 (2.5%). The effect of strain or of carriers hasn't been checked against measurements.", "fault_energy_mJ_per_m2": {"r2SCAN": 107, "HSE06": 119, "PBEsol": 97.7, "LDA": 101}, "agreement": "The methods agree on the sign. They span 21.3, or 20% of their mean size.", "at_the_fault_r2SCAN": {"energy_for_each_cell_of_the_plane_meV": 55.6, "area_of_that_cell_ang2": 8.36, "on_the_coarser_mesh_mJ_per_m2": 108, "expansion_along_the_normal_ang": 0.038, "layers_by_cubic_or_hexagonal_stacking": "hhhhhhhhhchhhhhhhhh", "nearest_inequivalent_atoms": [{"element": "N", "height_ang": -4.05, "stacking": "hexagonal", "neighbours_ang": "3 Al at 1.889, 1 Al at 1.902", "bader_charge_e": -2.48}, {"element": "Al", "height_ang": -3.46, "stacking": "hexagonal", "neighbours_ang": "3 N at 1.889, 1 N at 1.900", "bader_charge_e": 2.5}, {"element": "N", "height_ang": -1.55, "stacking": "hexagonal", "neighbours_ang": "3 Al at 1.890, 1 Al at 1.900", "bader_charge_e": -2.47}, {"element": "Al", "height_ang": -0.96, "stacking": "cubic", "neighbours_ang": "3 N at 1.890, 1 N at 1.911", "bader_charge_e": 2.5}, {"element": "N", "height_ang": 0.95, "stacking": "cubic", "neighbours_ang": "3 Al at 1.893, 1 Al at 1.911", "bader_charge_e": -2.48}, {"element": "Al", "height_ang": 1.56, "stacking": "hexagonal", "neighbours_ang": "3 N at 1.893, 1 N at 1.899", "bader_charge_e": 2.5}, {"element": "N", "height_ang": 3.46, "stacking": "hexagonal", "neighbours_ang": "3 Al at 1.889, 1 Al at 1.899", "bader_charge_e": -2.49}, {"element": "Al", "height_ang": 4.05, "stacking": "hexagonal", "neighbours_ang": "3 N at 1.889, 1 N at 1.901", "bader_charge_e": 2.5}]}, "perfect_crystal_r2SCAN": {"space_group": "P6_3mc (186)", "unstrained_cell_to_which_the_indices_refer": {"a_ang": 3.107, "b_ang": 3.107, "c_ang": 4.979, "alpha": 90.0, "beta": 90.0, "gamma": 120.0}, "bulk_modulus_at_fixed_shape_and_sites_GPa": 211, "unstrained_gap_eV": 4.91, "atoms": [{"element": "N", "neighbours_ang": "3 Al at 1.887, 1 Al at 1.904", "bader_charge_e": -2.48}, {"element": "Al", "neighbours_ang": "3 N at 1.887, 1 N at 1.904", "bader_charge_e": 2.5}]}, "structure_r2SCAN": {"space_group": "R3m (160)", "cell_ang": [[3.107, 0.0, 0.0], [1.554, 2.691, 0.0], [-1.554, 0.897, 47.338]], "atoms_ang": ["Al 0.000 0.000 -0.019", "N 1.554 2.691 1.885", "Al 1.554 0.897 2.471", "N 1.554 0.897 4.375", "Al 1.554 2.691 4.960", "N 1.554 2.691 6.864", "Al 1.554 0.897 7.449", "N 1.554 0.897 9.354", "Al 1.554 2.691 9.939", "N 1.554 2.691 11.843", "Al 1.554 0.897 12.428", "N 1.554 0.897 14.332", "Al 1.554 2.691 14.919", "N 1.554 2.691 16.822", "Al 1.554 0.897 17.410", "N 1.554 0.897 19.312", "Al 1.554 2.691 19.902", "N 1.554 2.691 21.803", "Al 1.554 0.897 22.397", "N 1.554 0.897 24.308", "Al 0.000 1.794 24.914", "N 0.000 1.794 26.813", "Al 1.554 0.897 27.404", "N 1.554 0.897 29.305", "Al 0.000 1.794 29.893", "N 0.000 1.794 31.796", "Al 1.554 0.897 32.383", "N 1.554 0.897 34.286", "Al 0.000 1.794 34.872", "N 0.000 1.794 36.776", "Al 1.554 0.897 37.362", "N 1.554 0.897 39.266", "Al 0.000 1.794 39.851", "N 0.000 1.794 41.755", "Al 1.554 0.897 42.340", "N 1.554 0.897 44.245", "Al 0.000 1.794 44.830", "N 0.000 1.794 46.734"]}, "notes_on_the_results": {"doubts": ["In HSE06 the DFT code warned of excitonic_instability. That is a numerical caution on a cell with little or no gap, and not a finding."]}, "run_times": ["r²SCAN relaxation of the perfect crystal, in the DFT code (4 atoms): 10 s on 8 vCPUs (AMD EPYC).", "r²SCAN relaxation of a fault, with single points of it and of the perfect crystal, in the DFT code (38 atoms): 250 s on 16 vCPUs (AMD EPYC).", "HSE06 single points on r²SCAN's structures, in the DFT code (38 atoms): 1,448 s on 16 vCPUs (AMD EPYC).", "PBEsol search for the perfect crystal's volume, in the DFT code (4 atoms): 4 s on 8 vCPUs (AMD EPYC).", "PBEsol single points on r²SCAN's structures, in the DFT code (38 atoms): 260 s on 32 vCPUs (Intel Xeon).", "LDA search for the perfect crystal's volume, in the DFT code (4 atoms): 4 s on 8 vCPUs (AMD EPYC).", "LDA single points on r²SCAN's structures, in the DFT code (38 atoms): 433 s on 32 vCPUs (Intel Xeon)."]}